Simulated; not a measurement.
{"formula": "NiPdPt2", "space_group": "R-3m", "property": "Bader charges", "method": {"name": "r²SCAN, with Bader's analysis of the density", "program": "our DFT code", "known_error": "In our tests on over 100 crystals, our DFT code's and VASP's mean charges of an element differed by 0.01 e in the median, and by about 0.3 e at most, in perchlorates, where our DFT code's match a calculation with all the electrons."}, "notes": ["A Bader charge is not an oxidation state: in a salt it's usually smaller, and in an alloy it also counts how the atoms share the space.", "Our own script averages the atoms' charges, and gives any maximum of the density on a bond between two like atoms of a non-metal or metalloid to those atoms.", "Electrons between the atoms, as in an electride, count as an atom's unless the density has a maximum there.", "The values leave out spin–orbit coupling.", "The remaining notes are on the crystal's structure and ground state.", "r²SCAN can give a metal moments that are too large, or that the real one lacks, and can choose the wrong order."], "values": {"mean_charges_e": {"Ni": 0.48, "Pd": 0.04, "Pt": -0.26}, "mean_basin_volumes_Å3": {"Ni": 10.3, "Pd": 14.5, "Pt": 16.2}}, "structure": {"cell": {"a": 2.737, "c": 26.43}, "sites": [["Ni", "3a", 0, 0, 0], ["Pd", "3b", 0, 0, 0.5], ["Pt", "6c", 0, 0, 0.2556]], "relaxed_in": "r²SCAN", "starting_structure": "a calculated one from the Alexandria database"}, "ground_state": {"method": "r²SCAN", "program": "our DFT code", "energy_above_hull_meV_per_atom": 0, "magnetic_order": "ferromagnetic"}, "run_times": {"this_property": ["Our DFT code, r²SCAN single point with Bader charges (4 atoms, 3,456 k-points, spin-polarised): 82 s on 4 vCPUs (AMD EPYC)."]}}